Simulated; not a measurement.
{"material": "amorphous SiO₂/largely crystalline HfO₂ with an oxide layer of 75% Sm and 25% P", "family": "dipole layers between amorphous silica and largely crystalline hafnia", "design": {"dopant": "Sm", "codopant": "P", "share": 25}, "added_cations_1e14_per_cm2": {"P": 1.81, "Sm": 5.44}, "method": "Learned potentials made this structure. NEP89 quenched the two films, and PET-MAD relaxed them, and then, with every mass set to 25 u, melted the middle of the stack at 5000 K, held it at 3200 K for 4.5 ps, cooled it to 1400 K in 9 ps and then to 100 K, and relaxed it. r²SCAN in our DFT code at 500 eV (PAW, Γ point, dipole correction) then relaxed it for up to 12 steps, towards 0.12 eV/Å. Atoms tagged 0 stayed where the potentials put them, and those tagged 2 moved as one body. The undoped stacks' and crystalline oxides' values were calculated beforehand in our DFT code, with the same PAW files. A threshold shift is the vacuum step of a blank, which is the same stack with a layer of HfO₂, less this stack's. The learned potential is poor for open 4f shells, so it melted Y in place of Sm, and only the DFT relaxation tells the two apart. There Sm is trivalent, with its 4f electrons held in the core, so their levels are left out of the gap. In trials with P alone, no chain of bonds joined the silica to the hafnia in 3 of 16 cells. The shift of such a cell is that of two separate faces with the oxide between them, and not of a bonded gate stack.", "check_against_measurements": "This method missed its check: for six elements, differences between mean shifts were 0.32 V off, where 0.25 was allowed and predicting no change gives 0.44. That supports a large change's direction, and not its size. The other quantities are unchecked. No measured shift was compared for P. No measured shift was compared for Sm.", "limits": "There is no silicon channel, gate metal or fixed charge, and the layer was put at the interface by hand. The potentials have no explicit long-range electrostatics. PET-MAD's energies favour large dipoles more than r²SCAN's do, so it probably exaggerates differences between layers. The slab's free faces can set its gap. The melt's height is fixed by an assumed volume for each oxide, which the added thickness mostly repeats.", "note": "This is one small glass. Its step scatters from glass to glass by 0.6 to 1.2 V, depending on the layer, so only the mean of many is a prediction. A state's shares are as our DFT code divides it among the atoms, and another division would give other shares.", "caution": "Some of these results are doubtful; see the notes after them.", "zero_of_the_shifts": "The blank only adds HfO₂ to HfO₂, which should shift nothing, yet its vacuum step lies 0.26 ± 0.05 V from that of the stack with no layer, for an unknown cause. So the zero of these shifts is unsure by about that much, and those from the blank were mostly more negative than the measured ones.", "threshold_shift_of_all_cells_V": {"mean": -0.531, "standard_error": 0.08, "cells": 126, "mean_from_the_stack_with_no_layer": -0.278}, "r2SCAN": {"vacuum_step_hafnia_less_silica_eV": -2.393, "slab_gap_eV": 3.928, "highest_filled_state_shares": {"O": 0.94, "Si": 0.0, "Hf": 0.04, "P": 0.0, "Sm": 0.01}, "lowest_empty_state_shares": {"O": 0.39, "Si": 0.0, "Hf": 0.61, "P": 0.0, "Sm": 0.0}, "threshold_shift_V": 0.8, "largest_force_left_eV_per_angstrom": 0.094, "dopants": {"P": {"effective_coordination_number": 3.97, "oxygen_bond_angstrom": 1.539, "share_of_its_oxygens_on_Si": 0.0, "share_of_its_oxygens_on_Hf": 0.38}, "Sm": {"effective_coordination_number": 5.15, "oxygen_bond_angstrom": 2.297, "share_of_its_oxygens_on_Si": 0.43, "share_of_its_oxygens_on_Hf": 0.39}}, "Si_O_Si_bridges": 42, "oxygens_on_one_Si": 12, "O_O_bonds": 0}, "structure_from_the_learned_potentials": {"cell_angstrom": [10.5, 10.5, 29.0], "elements": "O O O Si O Si O Si O O O Si Si O Si O Si O O Si O O O Si Si O O O Si Si O Si O Si O Si O Si O Si O O Si O Si O O O O Si O O O O O O O O O O Si O Si O Si O O O O O Si O O O O O Hf O Hf Hf Hf Hf O O O O Hf O O Hf O O Hf O O Hf O O Hf O O O Hf O O O O Hf O Hf Hf O O O Hf O Hf O Hf O Hf O O Hf O O O O O O O O O O Hf Hf O Hf O Hf O O Hf O P Sm O O O Sm O O O O O O Sm Sm Sm P O O O O Sm O", "tags": "0001011001011100000101101101110001101010100110110100101011000011010100011111211122112121222222122211211121212212221112121112222121121121221221121111111111111111111111", "positions_angstrom": [[5.747, 2.725, 7.454], [1.735, 3.892, 5.485], [0.318, 4.396, 7.631], [6.113, 3.214, 8.962], [6.294, 5.914, 7.314], [3.566, 3.99, 10.283], [10.319, 4.577, 10.22], [0.259, 4.372, 6.004], [9.318, 0.576, 5.223], [7.595, 4.082, 12.154], [5.131, 6.697, 5.218], [8.19, 9.248, 12.788], [0.847, 4.935, 9.071], [8.798, 9.469, 16.717], [8.843, 1.992, 5.883], [10.344, 5.91, 5.601], [7.461, 5.685, 8.416], [9.013, 8.357, 5.863], [1.593, 8.544, 7.587], [6.345, 7.66, 10.645], [6.5, 4.325, 5.263], [5.56, 8.761, 9.708], [9.344, 9.964, 11.935], [5.953, 2.95, 5.864], [1.447, 8.089, 9.127], [5.245, 6.874, 11.513], [3.918, 0.04, 8.45], [8.187, 6.346, 15.59], [6.492, 3.778, 13.227], [4.198, 8.926, 8.835], [9.634, 3.344, 5.394], [9.035, 6.769, 6.065], [1.346, 0.962, 8.256], [8.636, 10.404, 18.062], [5.556, 2.521, 12.7], [6.416, 5.857, 5.684], [0.294, 8.84, 9.968], [2.049, 9.017, 6.105], [6.069, 2.001, 10.104], [10.226, 0.905, 8.286], [7.163, 6.59, 9.728], [4.352, 7.884, 7.556], [3.193, 3.701, 6.213], [1.151, 6.523, 9.077], [4.457, 5.9, 12.526], [0.735, 9.336, 5.247], [2.931, 8.429, 9.756], [3.551, 4.906, 11.606], [9.304, 1.963, 7.452], [4.972, 1.736, 11.341], [8.743, 6.346, 7.638], [9.842, 10.011, 7.56], [2.282, 4.224, 9.378], [4.4, 3.028, 5.3], [7.332, 8.377, 11.701], [3.531, 5.275, 6.694], [4.952, 4.249, 9.46], [3.612, 2.443, 10.808], [7.236, 1.981, 5.548], [2.794, 10.474, 6.212], [9.833, 9.723, 5.96], [7.792, 6.409, 5.11], [10.494, 10.207, 10.837], [1.376, 0.135, 11.492], [3.943, 6.858, 6.32], [9.848, 0.853, 9.848], [7.516, 4.09, 8.733], [8.872, 8.364, 13.977], [2.828, 7.73, 5.507], [3.059, 2.506, 7.335], [2.815, 0.906, 7.565], [4.574, 0.369, 12.132], [2.513, 8.559, 20.198], [3.664, 9.587, 18.262], [3.311, 0.643, 14.982], [4.077, 3.304, 18.182], [0.463, 5.689, 23.46], [7.734, 1.22, 17.573], [8.262, 2.886, 16.205], [0.572, 6.125, 19.756], [2.214, 8.354, 22.355], [7.462, 5.69, 23.46], [10.054, 0.468, 18.732], [2.19, 8.572, 14.712], [7.463, 6.942, 21.876], [0.218, 7.828, 18.912], [9.212, 8.353, 22.358], [5.835, 3.479, 20.183], [7.46, 4.218, 22.072], [5.709, 3.102, 22.362], [0.461, 9.469, 22.072], [9.21, 4.542, 23.887], [7.463, 0.438, 23.466], [7.46, 1.692, 21.884], [5.398, 8.537, 20.2], [0.462, 0.437, 23.466], [5.717, 9.791, 23.887], [2.212, 4.54, 23.89], [1.155, 9.617, 18.838], [1.4, 9.736, 16.934], [7.465, 9.471, 22.069], [3.191, 4.281, 15.672], [5.794, 2.2, 18.203], [9.144, 3.065, 20.235], [5.707, 1.734, 23.838], [0.237, 4.461, 18.886], [2.21, 6.982, 23.828], [0.696, 2.489, 19.356], [5.712, 6.985, 23.83], [3.961, 5.69, 23.458], [3.378, 9.352, 16.177], [3.958, 4.217, 22.07], [9.21, 9.789, 23.89], [9.214, 1.732, 23.838], [2.969, 2.502, 16.268], [5.269, 5.998, 19.365], [3.945, 7.503, 18.9], [2.209, 1.73, 23.841], [7.726, 4.314, 19.736], [5.709, 4.544, 23.884], [3.873, 10.422, 20.137], [9.613, 1.583, 15.527], [2.587, 5.985, 19.414], [2.21, 3.1, 22.365], [0.462, 6.942, 21.875], [3.962, 6.942, 21.875], [2.214, 9.788, 23.885], [6.277, 7.775, 17.584], [9.214, 6.983, 23.832], [5.206, 9.308, 15.348], [2.276, 3.344, 20.314], [0.462, 1.69, 21.883], [3.387, 7.37, 16.955], [2.054, 0.696, 19.825], [9.21, 3.102, 22.364], [3.964, 4.439, 19.765], [3.959, 1.691, 21.883], [5.715, 8.354, 22.356], [0.224, 6.616, 15.791], [3.964, 0.437, 23.465], [3.966, 9.47, 22.072], [8.454, 6.136, 19.555], [7.057, 7.692, 19.296], [0.462, 4.217, 22.073], [0.205, 1.668, 14.4], [0.037, 8.928, 15.364], [5.093, 1.781, 16.407], [1.536, 2.312, 17.634], [5.519, 5.043, 13.453], [2.487, 6.222, 15.292], [10.088, 2.275, 13.155], [9.857, 5.436, 13.821], [7.052, 3.104, 14.658], [3.5, 6.689, 13.498], [7.29, 3.692, 17.874], [1.385, 2.499, 14.858], [5.528, 0.814, 14.377], [7.163, 8.339, 15.611], [2.607, 10.089, 13.041], [9.54, 5.727, 15.285], [7.228, 10.199, 13.687], [5.432, 0.838, 19.5], [8.037, 9.404, 19.198], [9.561, 4.36, 16.055], [9.661, 4.103, 12.122], [0.621, 0.205, 14.153]]}, "structure_after_r2SCAN": {"cell_angstrom": [10.5, 10.5, 29.0], "elements": "O O O Si O Si O Si O O O Si Si O Si O Si O O Si O O O Si Si O O O Si Si O Si O Si O Si O Si O Si O O Si O Si O O O O Si O O O O O O O O O O Si O Si O Si O O O O O Si O O O O O Hf O Hf Hf Hf Hf O O O O Hf O O Hf O O Hf O O Hf O O Hf O O O Hf O O O O Hf O Hf Hf O O O Hf O Hf O Hf O Hf O O Hf O O O O O O O O O O Hf Hf O Hf O Hf O O Hf O P Sm O O O Sm O O O O O O Sm Sm Sm P O O O O Sm O", "tags": "0001011001011100000101101101110001101010100110110100101011000011010100011111211122112121222222122211211121212212221112121112222121121121221221121111111111111111111111", "positions_angstrom": [[5.747, 2.725, 7.454], [1.735, 3.892, 5.485], [0.318, 4.396, 7.631], [6.115, 3.238, 8.939], [6.294, 5.914, 7.314], [3.552, 3.992, 10.257], [10.263, 4.678, 10.17], [0.259, 4.372, 6.004], [9.318, 0.576, 5.223], [7.654, 4.4, 12.333], [5.131, 6.697, 5.218], [8.232, 9.209, 12.718], [0.846, 4.948, 9.054], [8.636, 9.553, 16.652], [8.843, 1.992, 5.883], [10.344, 5.91, 5.601], [7.461, 5.685, 8.416], [9.013, 8.357, 5.863], [1.593, 8.544, 7.587], [6.353, 7.679, 10.587], [6.5, 4.325, 5.263], [5.587, 8.791, 9.662], [9.381, 9.949, 11.897], [5.953, 2.95, 5.864], [1.476, 8.086, 9.122], [5.234, 6.894, 11.426], [3.918, 0.04, 8.45], [8.224, 6.205, 15.396], [6.455, 3.944, 13.239], [4.21, 8.938, 8.815], [9.634, 3.344, 5.394], [9.035, 6.769, 6.065], [1.346, 0.962, 8.256], [8.519, 10.539, 17.954], [5.626, 2.67, 12.591], [6.416, 5.857, 5.684], [0.308, 8.809, 9.967], [2.049, 9.017, 6.105], [6.115, 2.025, 10.058], [10.226, 0.905, 8.286], [7.178, 6.594, 9.716], [4.352, 7.884, 7.556], [3.193, 3.701, 6.213], [1.243, 6.513, 9.063], [4.387, 5.985, 12.439], [0.735, 9.336, 5.247], [2.954, 8.447, 9.764], [3.507, 4.936, 11.564], [9.304, 1.963, 7.452], [5.036, 1.802, 11.291], [8.743, 6.346, 7.638], [9.842, 10.011, 7.56], [2.24, 4.175, 9.388], [4.4, 3.028, 5.3], [7.336, 8.389, 11.638], [3.531, 5.275, 6.694], [4.941, 4.262, 9.441], [3.642, 2.455, 10.79], [7.236, 1.981, 5.548], [2.794, 10.474, 6.212], [9.833, 9.723, 5.96], [7.792, 6.409, 5.11], [10.521, 10.208, 10.799], [1.424, 0.148, 11.392], [3.943, 6.858, 6.32], [9.839, 0.842, 9.836], [7.516, 4.09, 8.733], [8.912, 8.266, 13.852], [2.828, 7.73, 5.507], [3.059, 2.506, 7.335], [2.815, 0.906, 7.565], [4.719, 0.419, 12.065], [2.461, 8.809, 20.032], [3.766, 9.735, 18.107], [3.266, 0.676, 14.8], [4.032, 3.57, 18.003], [0.41, 5.95, 23.281], [7.644, 1.35, 17.417], [8.282, 2.944, 16.11], [0.491, 6.346, 19.582], [2.161, 8.614, 22.176], [7.409, 5.951, 23.281], [9.94, 0.652, 18.577], [2.113, 8.592, 14.711], [7.411, 7.203, 21.697], [0.125, 8.071, 18.792], [9.159, 8.614, 22.179], [5.77, 3.693, 20.027], [7.408, 4.479, 21.893], [5.656, 3.363, 22.183], [0.409, 9.729, 21.893], [9.158, 4.803, 23.708], [7.411, 0.698, 23.287], [7.407, 1.952, 21.705], [5.366, 8.765, 20.067], [0.41, 0.697, 23.287], [5.664, 10.051, 23.708], [2.159, 4.801, 23.71], [1.05, 9.855, 18.743], [1.426, 9.972, 16.873], [7.412, 9.732, 21.89], [3.217, 4.26, 15.385], [5.698, 2.423, 18.031], [9.099, 3.316, 20.057], [5.654, 1.995, 23.659], [0.242, 4.678, 18.696], [2.158, 7.243, 23.648], [0.658, 2.726, 19.169], [5.659, 7.246, 23.65], [3.908, 5.95, 23.279], [3.346, 9.442, 16.083], [3.906, 4.477, 21.89], [9.157, 10.049, 23.711], [9.161, 1.993, 23.659], [2.864, 2.529, 16.027], [5.259, 6.207, 19.299], [3.92, 7.692, 18.781], [2.157, 1.991, 23.661], [7.65, 4.514, 19.561], [5.657, 4.805, 23.705], [3.851, 10.628, 19.94], [9.553, 1.579, 15.344], [2.528, 6.213, 19.314], [2.157, 3.36, 22.186], [0.409, 7.202, 21.695], [3.91, 7.203, 21.695], [2.162, 10.048, 23.706], [6.218, 7.892, 17.508], [9.162, 7.244, 23.653], [5.099, 9.287, 15.117], [2.229, 3.562, 20.14], [0.409, 1.95, 21.704], [3.353, 7.464, 16.868], [2.035, 0.922, 19.635], [9.157, 3.362, 22.184], [3.905, 4.653, 19.601], [3.906, 1.952, 21.703], [5.662, 8.614, 22.176], [0.134, 6.718, 16.104], [3.912, 0.698, 23.286], [3.914, 9.73, 21.892], [8.448, 6.314, 19.419], [7.012, 7.849, 19.214], [0.409, 4.477, 21.893], [0.138, 1.666, 14.196], [-0.037, 9.055, 15.34], [4.91, 1.793, 16.355], [1.464, 2.493, 17.449], [5.404, 5.16, 13.448], [2.358, 6.244, 15.157], [9.963, 2.24, 12.966], [10.382, 5.573, 13.996], [6.968, 3.201, 14.658], [3.405, 6.889, 13.295], [7.263, 3.839, 17.712], [1.284, 2.556, 14.64], [5.57, 0.894, 14.287], [7.072, 8.261, 15.436], [2.735, 9.878, 12.86], [9.671, 5.757, 15.364], [7.295, 10.131, 13.672], [5.399, 1.09, 19.362], [7.96, 9.585, 19.142], [9.671, 4.332, 16.021], [9.775, 4.3, 12.187], [0.622, 0.231, 13.982]]}, "notes_on_the_results": {"known_limit": "Where our DFT code holds a lanthanide's 4f shell in the core, it uses pslibrary's PAW files with an added f projector. That projector was set by agreement with VASP, so a repeat in VASP isn't wholly independent. "}, "run_times": ["melt and quench of 2 cells with the learned potential PET-MAD, 64 runs (166 atoms): 2,978 to 6,451 s each on 4 vCPUs (AMD EPYC, Intel Xeon).", "r²SCAN relaxation in our DFT code, 128 runs (166 atoms): 169 to 1,270 s each on 16 vCPUs (AMD EPYC, Intel Xeon).", "HSE06 single point in our DFT code, 3 runs (166 atoms): 434 to 578 s each on 16 vCPUs (AMD EPYC)."]}